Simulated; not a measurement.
{"formula": "CsNaSiF6", "space_group": "P312", "property": "electric field gradients and quadrupole couplings", "method": {"name": "r²SCAN", "program": "dft", "known_error": "In our tests on 74 crystals, 83 quadrupole couplings of various elements lay typically 10% from the measured ones, and within 25% four times in five, though small ones can be far off."}, "notes": ["The gradients are for atoms at rest. Vzz is the tensor's principal value of largest size. A coupling is the size of eQVzz/h, for the isotope's tabulated quadrupole moment Q (Stone, IAEA, INDC(NDS)-0833, 2021).", "The remaining notes are on the crystal's structure and ground state.", "The gap of a halide in r²SCAN is typically 25 to 35% too narrow, by our tests."], "values": {"sites": {"Cs": {"Vzz_1e21_V_per_m2": -9.87, "asymmetry": 0.0, "isotope": "133Cs", "quadrupole_coupling_size_MHz": 0.818, "highest_NQR_line_MHz": 0.175}, "Na": {"Vzz_1e21_V_per_m2": 1.18, "asymmetry": 0.0, "Vzz_axis": "along c", "isotope": "23Na", "quadrupole_coupling_size_MHz": 2.97, "highest_NQR_line_MHz": 1.49}, "Si": {"Vzz_1e21_V_per_m2": 0.045, "asymmetry": 0.0}, "F": {"Vzz_1e21_V_per_m2": 11.7, "asymmetry": 0.06}}}, "structure": {"cell": {"a": 5.515, "c": 6.138}, "sites": [["Cs", "1a", 0, 0, 0], ["Na", "1d", "1/3", "2/3", 0.5], ["Si", "1f", "2/3", "1/3", 0.5], ["F", "6l", 0.4194, 0.0772, 0.6595]], "relaxed_in": "r²SCAN", "starting_structure": "a calculated one from the Alexandria database"}, "ground_state": {"method": "r²SCAN", "program": "dft", "energy_above_hull_meV_per_atom": 29, "magnetic_order": "none"}, "run_times": {"this_property": ["r²SCAN single point with electric field gradients (9 atoms, 294 k-points): 9 s on 4 vCPUs (Intel Xeon)."]}}